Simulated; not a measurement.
{"formula": "AgSbAsO6", "space_group": "C2/c", "property": "surface energy and band edges", "of": {"face": "(0 0 1)", "termination": "half a plane of Ag, with 3 O at 1.36 Å beneath it as cut"}, "method": {"name": "r²SCAN on a slab, with HSE06 for the band edges that are marked so", "program": "dft"}, "notes": ["The cut leaves half of one plane on each side, and a face that ends in a whole plane can have very different values.", "The cut breaks 13.4 Ag–O (2.17 to 2.64 Å) bonds per nm², for the two new faces together.", "The slab is bare and stoichiometric. A learned potential (PET-OMat) chose its cut and starting positions, from which r²SCAN relaxed it, with its middle held.", "The values leave out spin–orbit coupling.", "The remaining notes are on the crystal's structure and ground state.", "r²SCAN can choose the wrong magnetic order, or give one to a crystal that really has none."], "caution": "Some of these results are doubtful; see the notes after them.", "values": {"surface_energy_J_per_m2": null, "ionisation_energy_eV": null, "electron_affinity_eV": null}, "structure": {"cell": {"a": 5.004, "b": 8.95, "c": 9.625, "beta": 92.28}, "sites": [["Ag", "4a", 0, 0, 0], ["Sb", "4e", 0, 0.3023, 0.25], ["As", "4e", 0, 0.6346, 0.25], ["O", "8f", 0.1413, 0.4793, 0.3564], ["O", "8f", 0.1788, 0.2282, 0.8565], ["O", "8f", 0.2055, 0.1496, 0.3625]], "relaxed_in": "r²SCAN", "starting_structure": "a calculated one from the Alexandria database", "slab": {"atoms": 108, "thickness_A": 28.9, "surface_cell": {"a": 5.0, "b": 8.95, "gamma": 90.0}}}, "ground_state": {"method": "r²SCAN", "program": "dft", "energy_above_hull_meV_per_atom": 33, "magnetic_order": "antiferromagnetic"}, "notes_on_the_results": {"notes": ["The slab, or the cell that it's set against, may not have kept the crystal's state of spins and orbitals, since the slab has under a quarter of that cell's gap. So its figures are unreliable, and none is given as a value.", "The remaining notes are on the crystal's structure and ground state.", "The crystal's relaxation began in space group P-31c with 18 atoms in the primitive cell, and didn't keep that symmetry.", "Against the structure on which the magnetic orders were first compared, the lowest one's relaxation strains the crystal by up to 2.6% and shifts atoms by up to 0.34 Å.", "Without a U, the gap in r²SCAN of a compound with moments on an open d shell can be several times too narrow."], "on_the_method": {"known_error": "None applies, since it gives no value."}}, "run_times": {"this_property": ["The learned potential PET-OMat, first guess at the structure, which DFT may not use (36 atoms): 14 s on 4 vCPUs (AMD EPYC).", "The learned potential PET-OMat, screening and relaxations of candidate slabs, 6 runs: from 7 s (at most 96 atoms) to 12 min (at most 200 atoms, 10 faces) on 16 vCPUs, summing to 25 min.", "r²SCAN relaxation in a fixed cell, 10 runs (spin-polarised, cell with vacuum): from 2.9 min (144 atoms, 6 k-points, 7 steps) to 25 min (216 atoms, 6 k-points, 7 steps) on 16 vCPUs, summing to 2.1 h.", "r²SCAN relaxation in a fixed cell (216 atoms, 12 k-points, spin-polarised, cell with vacuum, 6 steps): 7.2 min on 32 vCPUs (AMD EPYC).", "r²SCAN single point, 12 runs (spin-polarised): from 46 s (36 atoms, 99 k-points) to 16 min (216 atoms, 6 k-points, cell with vacuum) on 16 vCPUs, summing to 78 min.", "r²SCAN single point (216 atoms, 30 k-points, spin-polarised, cell with vacuum): 22 min on 32 vCPUs (Intel Xeon).", "HSE06 single point with band energies (18 atoms, 32 k-points, bands at 6 k-points, spin-polarised): 61 s on 16 vCPUs (AMD EPYC).", "r²SCAN single point with band energies (18 atoms, 32 k-points, bands at 1 k-point, spin-polarised): 26 s on 4 vCPUs (Intel Xeon).", "r²SCAN single point with band energies, 3 runs (spin-polarised): from 13 s (18 atoms, 108 k-points, bands at 1 k-point) to 22 min (216 atoms, 9 k-points, bands at 14 k-points, cell with vacuum) on 16 vCPUs (Intel Xeon), summing to 45 min.", "HSE06 single point (72 atoms, 12 k-points, spin-polarised, cell with vacuum): 15 min on 32 vCPUs (Intel Xeon).", "Together these used 97 vCPU-hours.", "These runs were for 4 cuts of its faces together."]}}